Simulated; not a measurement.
{"material": "K₀.₅Ag₀.₅Ta₀.₇₅Nb₀.₂₅O₃/KSbO₃ on KSbO₃(001)", "family": "junctions of perovskite oxides", "design": {"substrate": "KSbO3", "face": "001", "first": "K0.5Ag0.5Ta0.75Nb0.25O3", "second": "KSbO3"}, "method": "PAW at 520 eV. Each layer is relaxed in r²SCAN as a strained bulk crystal. Its band edges are those of a dielectric-dependent hybrid, which is PBE0 with its share of exact exchange set once to the inverse of the layer's electronic permittivity in r²SCAN. r²SCAN adds the shifts from a finer k-mesh and from spin–orbit coupling. The potentials at the atoms of an r²SCAN superlattice line up the two layers, whose middles are held while the interfaces relax, and the barriers are the mean of its two interfaces'.", "check_against_measurements": {"summary": "The barrier for holes was compared with five measured junctions (Schafranek et al., 2011; Treske et al., 2015; Baniecki et al., 2017; Kim et al., 2019; Hoffmann et al., 2026), which are too few for a verdict. Two of the five are photoemission values that their authors think 0.3 and 0.4 eV too small, and two more junctions were left out since laboratories disagree. Its mean error was 0.58 eV in a value, more than the measured values' mean size of 0.34 eV, and 0.43 eV in a change between two junctions, which beats predicting no change (0.73 eV) only through one of the five. Two barriers calculated as 1.1 eV were measured as 0.16 and 0.30 eV, and one calculated as −0.54 eV as 0.15 eV. HSE06, which hadn't been chosen beforehand, did better on the same five, with 0.37 eV in a value and 0.16 eV in a change. The barrier for electrons did worse than predicting no change, with a mean error of 1.2 eV on six junctions, whose values were derived from valence offsets and gaps, or from tunnelling fits that their authors call underestimates (Kim et al., 2017 and 2019; Cho et al., 2021). Alloys and the gaps are unchecked.", "properties": {"barrier for holes": {"bar": "missed, with too few cases, an error in a change of 0.43 eV, against a bar of 0.35 and 0.73 for predicting no change, and an error in a value of 0.58 eV, against a bar of 0.17", "least_change_taken_as_resolved": "0.75 eV"}}, "failed": {"barrier for electrons": "an error in a change of 0.83 eV, against a bar of 0.13 and 0.27 for predicting no change"}}, "no_result": "A layer has next to no gap in r²SCAN, so it has no permittivity to set the hybrid by.", "run_times": ["r²SCAN relaxation of a strained layer in the DFT code, 4 runs (20 atoms): 31 to 86 s each on 16 vCPUs (AMD EPYC, Intel Xeon).", "r²SCAN bands and permittivity of a strained layer in the DFT code (20 atoms): 149 s on 16 vCPUs (Intel Xeon).", "r²SCAN bands and permittivity of a strained layer in the DFT code, with no result: 6 s on 16 vCPUs (AMD EPYC).", "r²SCAN relaxation of the superlattice (120 atoms): 385 s on 16 vCPUs (Intel Xeon)."]}